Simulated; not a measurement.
{"formula": "ScRhP", "space_group": "Pnma", "property": "electric field gradients and quadrupole couplings", "method": {"name": "r²SCAN", "program": "dft", "known_error": "In our tests on 74 crystals, 83 quadrupole couplings of various elements lay typically 10% from the measured ones, and within 25% four times in five, though small ones can be far off."}, "notes": ["The gradients are for atoms at rest. Vzz is the tensor's principal value of largest size. A coupling is the size of eQVzz/h, for the isotope's tabulated quadrupole moment Q (Stone, IAEA, INDC(NDS)-0833, 2021)."], "caution": "Some of these results are doubtful; see the notes after them.", "structure": {"cell": {"a": 6.426, "b": 3.855, "c": 7.308}, "sites": [["Sc", "4c", 0.0272, 0.25, 0.1809], ["Rh", "4c", 0.1526, 0.25, 0.5609], ["P", "4c", 0.269, 0.25, 0.8785]], "relaxed_in": "r²SCAN", "starting_structure": "a calculated one, made by putting other elements into a structure from the Materials Project or the Crystallography Open Database and relaxing it with the learned potential PET-OMat"}, "values": {"sites": {"Sc": {"Vzz_1e21_V_per_m2": -1.74, "asymmetry": 0.63, "Vzz_axis": "along c", "isotope": "45Sc", "quadrupole_coupling_size_MHz": 9.25, "highest_NQR_line_MHz": 1.9}, "Rh": {"Vzz_1e21_V_per_m2": 4.59, "asymmetry": 0.54}, "P": {"Vzz_1e21_V_per_m2": -1.46, "asymmetry": 0.79}}}, "ground_state": {"method": "r²SCAN", "program": "dft", "energy_above_hull_meV_per_atom": 0, "magnetic_order": "none"}, "notes_on_the_results": {"notes": ["At Rh and P, a coarser mesh of k-points may change the gradient by up to a quarter, or by 0.04 × 10²¹ V/m² where it is small."]}, "run_times": {"this_property": ["r²SCAN single point with electric field gradients, 2 runs (12 atoms): 8 s (500 k-points) and 14 s (1,008 k-points) on 16 vCPUs (AMD EPYC)."]}}